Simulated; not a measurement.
{"formula": "Cd2SnAs4", "space_group": "Pnma", "property": "lattice thermal conductivity", "of": {"temperature_K": 600}, "method": {"name": "the phonons' Boltzmann equation with three-phonon, four-phonon and isotope scattering, and wave-like tunnelling between branches, on forces from r²SCAN+rVV10", "program": "The DFT code, phono3py 4.13 and FourPhonon 1.3, with our own scripts for the force constants", "known_error": "In our test of r²SCAN near 300 K on 7 crystals with such strongly damped phonons, it was typically a factor of 1.4 from the measured value, and mostly too low."}, "notes": ["The crystal is taken as perfectly ordered, and any mixing of its elements on one kind of site, as in a solid solution, would usually lower the conductivity, and greatly if their masses differ widely.", "The conductivity is a mean over directions, for the perfect lattice as it is at 0 K, whether or not that survives to this temperature.", "The force constants were fitted to the forces in 50 randomly displaced supercells, with Born charges found by perturbation theory with r²SCAN.", "The strongest bonds set the cubic forces' share, which says little of a loosely held atom.", "The carriers' medians are weighted by the heat that each mode carries, and that of the free path needn't be the product of the other two. These medians follow whichever modes still carry the heat, so more scattering can raise them.", "Branches are counted from the lowest at each wavevector.", "The phonons' mesh has 245 wavevectors, and a listed mode's share of the heat is that of all its equivalent wavevectors together. The modes nearest Γ also stand for the longer waves that the mesh misses, so their shares, and those of the lowest frequencies, depend on the mesh. The four-phonon rates are sampled at random, so the lifetime and share of a mode that is scattered mostly that way can be far off.", "Tunnelling between branches is in the conductivity, and is left out of the shares of the heat and of the medians.", "An element's sites are numbered in the order in which the structure lists them.", "Wavevectors q are in the reciprocal axes of the conventional cell.", "The values leave out spin–orbit coupling."], "caution": "Some of these results are doubtful; see the notes after them.", "values": {"conductivity_W_per_m_K": 1.3, "conductivity_by_axis_W_per_m_K": {"a": 0.99, "b": 1.5, "c": 1.3}, "isotopically_pure_conductivity_W_per_m_K": 1.3, "conductivity_in_100_nm_grains_W_per_m_K": 0.85, "conductivity_by_axis_within_one_100_nm_grain_W_per_m_K": {"a": 0.65, "b": 1.1, "c": 0.83}, "frequency_below_which_heat_is_carried_in_100_nm_grains_cm-1": {"50%": 29, "90%": 78}, "percent_of_heat_by_the_lowest_three_branches_in_100_nm_grains": 63, "lattice_thermal_diffusivity_mm2_per_s": 0.79, "isochoric_heat_capacity_MJ_per_m3_K": 1.59, "heat_carriers": {"median_free_path_nm": 44, "median_speed_km_per_s": 1.6, "median_lifetime_ps": 27, "percent_of_heat_capacity_that_carries_half_the_heat": 0.39}, "frequency_below_which_heat_is_carried_cm-1": {"50%": 24, "90%": 67}, "percent_of_heat_by_frequency_cm-1": {"0 to 10": 6, "10 to 20": 32, "20 to 30": 30, "30 to 40": 11, "40 to 50": 5, "50 to 60": 2, "60 to 70": 6, "70 to 80": 3, "80 to 90": 1, "over 90": 4}, "percent_of_heat_by_branch": {"1": 27, "2": 30, "3": 18, "4": 2, "5": 1, "6": 0, "7 to 84": 21}, "modes_that_carry_the_most_heat": [{"branch": 3, "at": "q = (0, 0, 1/5)", "equivalent_wavevectors": 2, "frequency_cm-1": 19, "speed_km_per_s": 3.6, "lifetime_ps": 47, "percent_of_heat": 3.9}, {"branch": 2, "at": "q = (0, 1/7, 0)", "equivalent_wavevectors": 2, "frequency_cm-1": 13, "speed_km_per_s": 2.1, "lifetime_ps": 110, "percent_of_heat": 3.8}, {"branch": 2, "at": "q = (0, 0, 1/5)", "equivalent_wavevectors": 2, "frequency_cm-1": 10, "speed_km_per_s": 1.9, "lifetime_ps": 140, "percent_of_heat": 3.5}, {"branch": 3, "at": "q = (0, 1/7, 0)", "equivalent_wavevectors": 2, "frequency_cm-1": 24, "speed_km_per_s": 3.5, "lifetime_ps": 30, "percent_of_heat": 3.1}, {"branch": 2, "at": "q = (1/7, 1/7, 1/5)", "equivalent_wavevectors": 8, "frequency_cm-1": 21, "speed_km_per_s": 1.7, "lifetime_ps": 38, "percent_of_heat": 2.7}, {"branch": 1, "at": "q = (0, 0, 1/5)", "equivalent_wavevectors": 2, "frequency_cm-1": 10, "speed_km_per_s": 1.8, "lifetime_ps": 120, "percent_of_heat": 2.7}, {"branch": 2, "at": "q = (1/7, 0, 1/5)", "equivalent_wavevectors": 4, "frequency_cm-1": 15, "speed_km_per_s": 1.7, "lifetime_ps": 61, "percent_of_heat": 2.6}, {"branch": 2, "at": "q = (1/7, 0, 0)", "equivalent_wavevectors": 2, "frequency_cm-1": 12, "speed_km_per_s": 1.8, "lifetime_ps": 90, "percent_of_heat": 2.5}], "heat_capacity_weighted_anharmonic_linewidth_percent_of_frequency": 4.3, "cubic_forces_at_classical_thermal_displacements_percent_of_harmonic": 27, "four_phonon_percent_of_heat_carrying_phonons_scattering": 24, "tunnelling_percent_of_conductivity": 13}, "structure": {"cell": {"a": 7.297, "b": 7.704, "c": 12.842}, "sites": [["Cd", "8d", 0.086, 0.0305, 0.1279], ["Sn", "4c", 0.4211, 0.25, 0.9152], ["As", "4c", 0.0731, 0.25, 0.961], ["As", "4c", 0.1136, 0.25, 0.4092], ["As", "8d", 0.0575, 0.523, 0.681]], "relaxed_in": "r²SCAN+rVV10", "starting_structure": "a guess, made by putting other elements into another crystal's structure, and relaxing or resizing it with learned potentials"}, "ground_state": {"method": "r²SCAN+rVV10", "program": "dft", "energy_above_hull_meV_per_atom": 15, "magnetic_order": "none"}, "notes_on_the_results": {"notes": ["The conductivity would be 30% higher without four-phonon scattering, and unchanged in the relaxation-time approximation.", "Our own correction for the longest sound waves, which phono3py's mesh samples poorly, gives 16% of the conductivity.", "The grains' walls are taken to scatter every phonon. The conductivity in grains includes 0.16 W/(m K) of tunnelling, which was calculated again with the walls' scattering added to the modes' widths. The values by axis within one grain include tunnelling.", "Tunnelling isn't calculated again for the mean values without four-phonon scattering and with one isotope of each element, but is held at 0.16 W/(m K).", "By the fitted force constants, the lowest optical mode at Γ is 30 cm⁻¹, moving the atoms mostly along b, with 46% of its kinetic energy on As (25% on As3 and 12% on As2), 33% on Cd and 21% on Sn; and the lowest mode of the waves that double the cell, at q = (0, 0, 1/2), is 22 cm⁻¹, moving the atoms mostly along b, with 47% of its kinetic energy on As (24% on As3 and 12% on As2), 34% on Cd and 20% on Sn. Under 40 cm⁻¹ the fit can be off by tens of cm⁻¹, and can hide a weak instability. A mode can be low because its atoms are heavy, so these shares needn't show which atom is held most loosely.", "At 600 K its phonons are strongly damped. Heat then also shifts their frequencies, which is left out, and can change the value by a third or more.", "A separate calculation of its harmonic spectrum, by frozen waves, found no imaginary mode at its own wavevectors.", "The remaining notes are on the crystal's structure and ground state.", "In r²SCAN+rVV10, a gap as narrow as this crystal's is often half the real one, or less."]}, "run_times": {"this_property": ["Drawing of randomly displaced supercells: 1 s on 4 vCPUs (AMD EPYC).", "r²SCAN+rVV10 single point, 54 runs: from 52 s (140 atoms, 6 k-points) to 6.9 min (140 atoms, 12 k-points) on 16 vCPUs, summing to 2.5 h.", "r²SCAN DFPT permittivity and Born charges with their ground state (28 atoms, 75 k-points, further k-points of its own for the field's response): 12 min on 16 vCPUs (Intel Xeon).", "phono3py and FourPhonon, phonon Boltzmann transport with three-phonon scattering and randomly sampled four-phonon processes, after a fit of force constants to given forces (28 atoms, 245 three-phonon q-points): 4.7 min on 16 vCPUs (AMD EPYC).", "Together these used 44 vCPU-hours."]}}